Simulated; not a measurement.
{"formula": "YMn2AsN", "space_group": "Cmcm", "property": "relaxed structure and formation energy", "method": {"name": "r²SCAN", "program": "dft", "known_error": "On magnetic metals in our tests, it missed measured formation enthalpies by 0.08 eV per atom and volumes by 2% on average. Its competing phases and elements may have used any of our builds. Put on one zero, their energies agreed within 0.13 meV per atom in nine of ten, but about one magnetic run in fifty ended in another state."}, "notes": ["A learned potential took the relaxation's first steps, and DFT finished it. No distortion of lower symmetry was looked for, except any that an order of spins or orbitals brings, so the crystal may be unstable against one.", "The hull is built from a list of measured and predicted phases of these elements, in the same method. Most of those were relaxed by a learned potential and then loosely by DFT, which in a few left the potential's cell as it was.", "In our tests the cohesive energies of 22 transition metals missed by 0.4 eV per atom on average, and a compound carries its elements' errors in proportion.", "The states at the Fermi level are averaged over about 0.1 eV.", "Our list of phases has no other structure of this formula, so none was compared.", "r²SCAN can give a metal moments that are too large, or that the real one lacks, and can choose the wrong order."], "structure": {"cell": {"a": 3.624, "b": 11.497, "c": 7.22}, "sites": [["Y", "4c", 0, 0.4644, 0.25], ["Mn", "8f", 0, 0.1601, 0.0544], ["As", "4c", 0, 0.7415, 0.25], ["N", "4a", 0, 0, 0]], "relaxed_in": "r²SCAN", "before_relaxation": {"source": "a calculated one, made by putting other elements into a structure from the Materials Project or the Crystallography Open Database and relaxing it with the learned potential PET-OMat", "space_group": "Cmcm", "cell": {"a": 3.636, "b": 10.76, "c": 7.05}, "sites": [["Y", "4c", 0, 0.4605, 0.25], ["Mn", "8f", 0, 0.1636, 0.0547], ["As", "4c", 0, 0.7352, 0.25], ["N", "4a", 0, 0, 0]]}}, "values": {"formation_energy_eV_per_atom": -0.981, "energy_above_hull_meV_per_atom": 41, "cohesive_energy_eV_per_atom": 4.63, "band_gap_eV": 0.0, "states_at_fermi_level_per_eV_per_atom": 0.4, "unenhanced_sommerfeld_coefficient_mJ_per_K2_per_mol_of_atoms": 0.95, "density_g_per_cm3": 6.35, "volume_Å3_per_atom": 15.04, "magnetic_order": "antiferromagnetic", "kind_of_order_is_decided_in_this_method": true, "net_moment_μB_per_formula_unit": 0.0, "dimensions_of_bonding": 3, "is_polar": false, "nearest_neighbours_Å": {"Mn–N": 1.88, "Mn–As": 2.47, "Y–N": 2.59}, "neighbours": {"Y": "4 N at 2.59 Å, 3 As (2 at 3.14 and 1 at 3.19 Å), 8 Mn (4 at 3.19 and 4 at 3.22 Å) and 4 Y (2 at 3.62 and 2 at 3.70 Å)", "Mn": "1 N at 1.88 Å, 3 As (1 at 2.47 and 2 at 2.48 Å), 3 Mn (1 at 2.82 and 2 at 2.86 Å) and 4 Y (2 at 3.19 and 2 at 3.22 Å) [MnNAs₃ tetrahedron, angles 94 to 119°]", "As": "6 Mn (2 at 2.47 and 4 at 2.48 Å) and 3 Y (2 at 3.14 and 1 at 3.19 Å)", "N": "2 Mn at 1.88 Å (180° apart) and 4 Y at 2.59 Å"}, "lowest_mixture_of_other_formulas": [{"formula": "YAs", "space_group": "Fm-3m", "share_of_atoms": 0.4, "formation_energy_eV_per_atom": -1.816, "structure_is_from": "the Materials Project"}, {"formula": "Mn3N2", "space_group": "I4/mmm", "share_of_atoms": 0.4, "formation_energy_eV_per_atom": -0.585, "structure_is_from": "the Materials Project"}, {"formula": "Mn4N", "space_group": "Pm-3m", "share_of_atoms": 0.2, "formation_energy_eV_per_atom": -0.31, "structure_is_from": "the Materials Project"}], "energy_above_that_mixture_meV_per_atom": 41}, "notes_on_the_results": {"notes": ["Through its 3 As and 4 N, Y shares faces with 2 Y, edges with 2 Y and 10 Mn, and corners with 8 Y and 6 Mn. Through its 3 As and 1 N, Mn shares edges with 5 Y and 3 Mn, and corners with 3 Y and 10 Mn (Mn–As/N–Mn 94 to 180°).", "The formation energy is relative to hcp Y (ferromagnetic in r²SCAN, unlike the real metal; the moments lower that metal by about 40 meV per Y atom), antiferromagnetic δ-Mn (lower in r²SCAN than its usual form), black As (not its usual form) and N₂ molecules."]}, "run_times": {"relaxation_and_ground_state": ["r²SCAN single point, 10 runs (10 atoms): from 9 s (240 k-points, light settings) to 30 s (240 k-points, spin-polarised, light settings) on 4 vCPUs, summing to 3.3 min.", "r²SCAN single point, 14 runs (spin-polarised): from 7 s (10 atoms, 240 k-points, light settings) to 28 s (20 atoms, 300 k-points) on 16 vCPUs (AMD EPYC), summing to 3.5 min.", "r²SCAN relaxation, 3 runs (spin-polarised): from 17 s (10 atoms, 288 k-points, 7 steps) to 35 s (20 atoms, 128 k-points, 6 steps) on 16 vCPUs (AMD EPYC), summing to 73 s.", "r²SCAN single point with band energies (20 atoms, 300 k-points, bands at 165 k-points, spin-polarised): 57 s on 16 vCPUs (AMD EPYC).", "Together these used 1.7 vCPU-hours."]}}